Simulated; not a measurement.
{"material": "amorphous Nb₂O₅", "defect": "interstitial Ni", "method": "These results are calculated by density functional theory, in the hybrid HSE06 unless a key names another functional. The film is modelled by 6 periodic cells, with no surface, which were chosen from 8 for a low energy and a wide gap. First the learned potential PET-MAD-S 1.6 quenched them from the melt at about 60 K/ps, with springs to keep hot anions from pairing. r²SCAN then aged each by keeping whichever of over 100 local disturbances lowered it, and r²SCAN+rVV10 relaxed it to zero stress. Plain r²SCAN then relaxed its atoms once more. Each site is a random hollow of a cell. The film only relaxes about the defect, and isn't melted or annealed with it, so an impurity that was there during growth may be bonded otherwise. The search can move the defect by a bond or more, and to another place at each charge. Our plane-wave PAW DFT code relaxed each charge at fixed volume and spin, first in r²SCAN (500 eV) from distorted starts and from the neighbouring charges' structures, and then in HSE06 (450 eV) from the best of those, at Γ. Spin–orbit coupling and zero-point motion are left out. Charged cells have Kumagai and Oba's correction, and vertical levels that of Gake et al., both in our own code, with the film's dielectric constants from perturbation theory in r²SCAN, at Γ in one to three of its cells.", "known_error": "In our tests, mostly on vacancies, H and main-group guests in oxides and nitrides, a site's thermodynamic level in HSE06 moved by 0.05 eV in VASP at the same structures (root mean square), by 0.2 in a cell four times as large, and by 0.2 with 60% more starts, which moved a mean of six sites by 0.1. Most hardly moved, and a few by 1 eV or more. Those starts moved HSE06's vertical levels by 0.4 eV, and formation energies in both HSE06 and r²SCAN by 0.2, apart from two sites in Si₃N₄. Where we compared them, HSE06's gaps of such cells lay from about 1.5 eV under measured ones (SiO₂ and AlN) to about 1 over (Nb₂O₅), so whether a level near an edge is in a real film's gap isn't settled.", "check_against_measurements": "In HSE06, eleven vertical levels in amorphous oxides were 0.9 eV from measured absorption, photoemission and detrapping energies (root mean square), which misses our bar of 0.6, though an absorption also has the attraction that these leave out. The error in a change was 1.2 eV, against 2.1 for predicting none. HSE06's thermodynamic levels in two silicate glasses failed against redox potentials in melts: under 80% of pairs were in order, and changes were worse than predicting none. A melt compensates each charge and these cells don't, and the errors follow the defect's charge, by about 1 eV for each unit.", "warnings": ["Some of these results are doubtful; see the notes after them."], "definitions": "A level is the Fermi level at which two relaxed charges are equal in energy, whatever barrier lies between them. A vertical level keeps the atoms of its first charge, and has no attraction between electron and hole. Each method's edges are its own highest filled and lowest empty levels of the same cell with nothing added. They can be tail states, and they and the film's own traps can lie on the miscoordinated atoms that a fast quench leaves. U is the level at which a charge gains an electron less that at which it loses one. It is given only at sites where every carrier is on or beside the defect, and the spin on the Ni changes in both steps with no bond between anions made or broken, so its mean needn't be the difference of the mean levels. A carrier counts as spread if under about half of it lies in a sphere of 15 atoms' volume. So small a cell can't hold a shallow, hydrogen-like state. A state with no unpaired electron is spin-restricted. Each method has its own state of each charge, which is the lowest that it found, except that one with a spread carrier has to be 0.7 eV lower to count, and one with a carrier trapped elsewhere 0.5 eV. Charges that weren't tried can be lower, as the film itself can trap further carriers. A bond is any contact within 0.45 Å of the covalent radii's sum that no third atom bridges at over 80°. Formation energies have the Fermi level at the method's own valence edge, and exchange atoms with fcc Ni. They leave out what the glass itself gained, where undoing the defect shows a gain. If the Ni held all the change, its formal valence would be the charge. An atom's spin or share is that in its Voronoi cell.", "charges_tried": ["+4", "+3", "+2", "+1", "0"], "site": "1 of 6", "place_angstrom": [2.07, 8.85, 4.51], "the_host_cells_atoms_by_number_of_bonds_in_r2scan": {"Nb": {"5": 5, "6": 20, "7": 5}, "O": {"2": 46, "3": 28, "4": 1}}, "structure_before_relaxing_made_from_the_r2scan_host": {"lattice_angstrom": [[11.512, -0.015, 0.574], [-0.01, 10.748, 0.64], [0.573, 0.649, 11.351]], "positions_angstrom": {"Nb1": [6.66, 9.51, 2.52], "Nb2": [5.42, 9.87, 7.7], "Nb3": [1.35, 2.4, 8.86], "Nb4": [9.35, 10.82, 0.12], "Nb5": [4.85, 7.41, 5.69], "Nb6": [8.28, 1.23, 5.79], "Nb7": [1.37, 9.52, 9.82], "Nb8": [2.93, 7.28, 12.13], "Nb9": [1.31, 6.14, 6.34], "Nb10": [6.07, 6.37, 10.17], "Nb11": [9.18, 4.32, 4.48], "Nb12": [0.21, 3.39, 5.44], "Nb13": [8.45, 7.42, 4.72], "Nb14": [11.64, 7.8, 3.93], "Nb15": [4.45, 2.54, 7.27], "Nb16": [4.84, 9.69, 11.32], "Nb17": [7.38, 2.85, 9.11], "Nb18": [4.88, 6.33, 2.7], "Nb19": [8.22, 8.67, 9.58], "Nb20": [0.41, 5.66, 10.1], "Nb21": [8.89, 1.68, 2.22], "Nb22": [4.58, 11.41, 5.07], "Nb23": [0.83, 11.32, 3.8], "Nb24": [3.16, 1.67, 0.41], "Nb25": [9.33, 5.88, 8.01], "Nb26": [3.36, 6.82, 8.75], "Nb27": [10.09, 7.29, 0.98], "Nb28": [10.92, 9.35, 7.28], "Nb29": [5.66, 3.29, 1.01], "Nb30": [5.6, 3.68, 4.57], "O31": [0.55, 2.57, 7.08], "O32": [9.12, 7.92, 11.44], "O33": [4.17, 7.73, 4.01], "O34": [11.04, 6.0, 12.29], "O35": [8.21, 5.82, 3.73], "O36": [5.47, 10.42, 3.51], "O37": [7.19, 9.56, 8.24], "O38": [9.99, 12.15, 1.37], "O39": [10.49, 0.82, -1.7], "O40": [3.96, 7.71, 1.37], "O41": [9.75, 2.8, 5.75], "O42": [4.13, 2.53, 5.24], "O43": [11.93, 7.79, 10.79], "O44": [4.77, 5.55, 8.98], "O45": [2.79, 2.76, 10.28], "O46": [1.93, 0.61, 9.08], "O47": [2.37, 6.08, 10.71], "O48": [7.7, 6.59, 9.14], "O49": [9.35, 10.58, 6.9], "O50": [2.84, 3.19, 7.82], "O51": [5.41, 2.15, 3.33], "O52": [1.75, 4.51, 5.46], "O53": [2.94, 11.13, 4.53], "O54": [3.98, 11.17, 11.95], "O55": [4.82, 10.13, 9.47], "O56": [0.87, 9.41, 3.04], "O57": [3.27, 6.6, 6.67], "O58": [9.48, 3.37, 2.92], "O59": [10.19, 8.12, 5.31], "O60": [9.85, 7.58, 2.89], "O61": [4.17, 11.39, 7.31], "O62": [8.54, 4.27, 8.42], "O63": [0.89, 2.18, 4.26], "O64": [4.3, 7.54, 10.4], "O65": [8.35, 1.92, 10.3], "O66": [7.4, 3.32, 4.95], "O67": [10.93, 4.8, 4.67], "O68": [11.14, 9.9, 11.85], "O69": [8.16, 10.55, 1.92], "O70": [0.44, 10.28, 5.51], "O71": [10.45, 5.92, 9.6], "O72": [6.74, 7.34, 5.71], "O73": [7.89, 1.93, 7.56], "O74": [4.99, 5.6, 4.65], "O75": [9.43, 8.01, 8.16], "O76": [6.58, 8.27, 10.51], "O77": [-0.81, 0.88, 2.57], "O78": [0.7, 6.99, 1.65], "O79": [1.66, 5.92, 8.36], "O80": [6.46, 0.56, 5.78], "O81": [6.72, 4.38, 10.44], "O82": [8.93, 10.21, 10.26], "O83": [5.55, 2.26, 8.82], "O84": [5.95, 6.1, 12.02], "O85": [4.77, 9.42, 5.85], "O86": [6.32, 7.53, 2.49], "O87": [0.52, 3.81, 9.87], "O88": [3.72, 3.36, 1.14], "O89": [3.06, 5.69, 2.24], "O90": [11.55, 9.89, 8.91], "O91": [4.96, 7.95, 7.81], "O92": [5.75, 4.5, 2.75], "O93": [1.84, 1.26, 1.68], "O94": [11.93, 7.75, 7.34], "O95": [2.58, 9.11, 11.28], "O96": [8.25, 1.01, 3.88], "O97": [8.87, 5.9, 6.17], "O98": [5.19, 1.59, 0.39], "O99": [5.5, 3.93, 6.63], "O100": [2.48, 8.59, 8.67], "O101": [11.13, 5.18, 7.26], "O102": [6.44, 10.24, 12.13], "O103": [7.82, 9.0, 4.05], "O104": [1.27, 6.96, 4.52], "O105": [7.43, 2.61, 1.48], "Ni106": [2.07, 8.85, 4.51]}}, "gap_in_hse06_ev": 4.23, "gap_in_r2scan_ev": 3.12, "levels": [{"charges": "+4/+3", "above_valence_edge_in_hse06_ev": 1.79, "below_conduction_edge_in_hse06_ev": 2.44, "above_valence_edge_in_r2scan_ev": 0.48, "notes_on_hse06": ["Here the spin changes on the atoms beside the Ni, and hardly on the Ni itself."]}, {"charges": "+3/+2", "above_valence_edge_in_hse06_ev": 0.85, "below_conduction_edge_in_hse06_ev": 3.38, "above_valence_edge_in_r2scan_ev": 0.55, "notes_on_hse06": ["Here the spin changes on the atoms beside the Ni, and hardly on the Ni itself."]}, {"charges": "+2/+1", "above_valence_edge_in_hse06_ev": 3.83, "below_conduction_edge_in_hse06_ev": 0.41, "above_valence_edge_in_r2scan_ev": 2.94}, {"charges": "+1/0", "above_valence_edge_in_hse06_ev": 3.86, "below_conduction_edge_in_hse06_ev": 0.38, "above_valence_edge_in_r2scan_ev": 3.32, "notes_on_hse06": ["Here a carrier lies mainly on the film's atoms beyond the defect's first neighbours at charge 0, in a trap that the film has anyway or that the defect made."]}, {"charges": "+4/+2", "above_valence_edge_in_hse06_ev": 1.32, "below_conduction_edge_in_hse06_ev": 2.91, "above_valence_edge_in_r2scan_ev": 0.51}], "vertical_levels": [{"from_charge": "+3", "to_charge": "+2", "above_valence_edge_in_hse06_ev": 2.1, "below_conduction_edge_in_hse06_ev": 2.13}, {"from_charge": "+2", "to_charge": "+3", "above_valence_edge_in_hse06_ev": -0.18, "below_conduction_edge_in_hse06_ev": 4.42, "notes_on_hse06": ["Here it lies within the valence band."]}, {"from_charge": "+1", "to_charge": "+2", "above_valence_edge_in_hse06_ev": 1.86, "below_conduction_edge_in_hse06_ev": 2.38}], "states_in_hse06": [{"charge": "+4", "unpaired_electrons": 2, "carriers": "on or beside the defect", "lowest_of_the_charges_tried_at_fermi_levels": "below 1.32 eV", "formation_energy_in_r2scan_ev": -5.62, "correction_included_in_hse06_ev": 1.44, "bonds_of_the_added_Ni": "O at 1.97, O at 2.01, O at 2.03, O at 2.06, O at 2.12 Å", "new_bonds_between_anions": ["O56–O77 at 1.44 Å"], "atoms_with_most_spin": [{"atom": "Ni106", "spin": 1.75}], "other_minima": [{"uncorrected_energy_over_this_in_hse06_ev": 0.77, "unpaired_electrons": 4}, {"uncorrected_energy_over_this_in_hse06_ev": 0.86, "unpaired_electrons": 2}, {"uncorrected_energy_over_this_in_hse06_ev": 1.69, "unpaired_electrons": 0}], "unpaired_electrons_tried_in_either_method": [0, 2, 4], "starts": {"HSE06": 4, "r²SCAN": 32}, "largest_force_ev_per_angstrom": 0.014, "relaxed_positions_of_atoms_that_moved_over_0.15_angstrom": {"Nb1": [6.69, 9.34, 2.43], "Nb6": [8.41, 1.29, 5.99], "Nb8": [2.79, 7.37, 12.17], "Nb13": [8.32, 7.35, 4.86], "Nb14": [11.48, 8.16, 4.15], "Nb15": [4.38, 2.53, 7.14], "Nb16": [4.91, 9.51, 11.17], "Nb17": [7.21, 2.78, 9.3], "Nb19": [8.34, 8.73, 9.65], "Nb21": [8.63, 1.73, 2.3], "Nb22": [4.97, 11.37, 5.13], "Nb23": [1.4, 11.19, 3.92], "Nb24": [3.29, 1.5, 0.32], "Nb25": [9.21, 5.7, 8.09], "Nb29": [5.63, 3.4, 0.86], "O36": [5.37, 10.26, 3.33], "O38": [9.96, 12.01, 1.77], "O39": [10.44, 1.01, -1.46], "O40": [3.86, 7.78, 1.48], "O42": [4.21, 2.43, 5.05], "O46": [1.81, 0.66, 9.16], "O47": [2.34, 6.27, 10.64], "O49": [9.52, 10.7, 7.05], "O51": [5.93, 1.89, 3.54], "O53": [3.13, 10.9, 4.5], "O54": [4.12, 11.01, 12.33], "O56": [1.72, 9.2, 3.08], "O58": [9.28, 3.37, 2.94], "O59": [9.99, 8.05, 5.49], "O60": [9.93, 7.79, 2.96], "O61": [4.32, 11.36, 7.2], "O62": [8.49, 4.13, 8.5], "O63": [0.78, 1.83, 4.38], "O67": [10.97, 4.57, 4.66], "O70": [0.21, 9.77, 4.94], "O72": [6.69, 7.22, 5.87], "O75": [9.57, 8.14, 8.27], "O77": [0.59, -0.92, 1.8], "O78": [0.71, 7.21, 1.71], "O80": [6.59, 0.41, 5.66], "O81": [6.78, 4.53, 10.31], "O83": [5.49, 2.2, 8.57], "O85": [4.94, 9.34, 5.8], "O86": [6.25, 7.39, 2.39], "O87": [0.63, 3.91, 9.97], "O88": [3.91, 2.93, 1.46], "O89": [3.05, 5.63, 2.1], "O90": [11.74, 10.0, 8.73], "O95": [2.68, 9.2, 11.19], "O96": [8.66, 0.98, 3.96], "O97": [8.84, 5.73, 6.23], "O98": [5.18, 1.83, -0.29], "O99": [5.33, 3.99, 6.51], "O103": [7.66, 8.86, 4.04], "O104": [0.95, 6.91, 4.47], "O105": [7.22, 2.61, 1.36], "Ni106": [3.66, 9.33, 2.82]}}, {"charge": "+3", "unpaired_electrons": 3, "carriers": "on or beside the defect", "formation_energy_in_r2scan_ev": -5.14, "correction_included_in_hse06_ev": 0.94, "bonds_of_the_added_Ni": "O at 1.80, O at 2.00, O at 2.02, O at 2.04, O at 2.07 Å", "atoms_with_most_spin": [{"atom": "Ni106", "spin": 1.89}, {"atom": "O56", "spin": 0.68, "from_the_added_atom_angstrom": 1.8, "bonds": "Ni at 1.80, Nb at 2.06, Nb at 2.24 Å"}, {"atom": "O77", "spin": 0.14, "from_the_added_atom_angstrom": 3.9, "bonds": "Nb at 1.90, Nb at 1.98 Å"}], "other_minima": [{"uncorrected_energy_over_this_in_hse06_ev": 0.05, "unpaired_electrons": 1}, {"uncorrected_energy_over_this_in_hse06_ev": 0.18, "unpaired_electrons": 1}], "unpaired_electrons_tried_in_either_method": [1, 3], "starts": {"HSE06": 5, "r²SCAN": 31}, "largest_force_ev_per_angstrom": 0.028, "relaxed_positions_of_atoms_that_moved_over_0.15_angstrom": {"Nb1": [6.66, 9.37, 2.43], "Nb8": [2.79, 7.38, 12.14], "Nb11": [9.22, 4.15, 4.28], "Nb14": [11.54, 8.22, 4.01], "Nb16": [4.86, 9.57, 11.2], "Nb17": [7.54, 2.98, 9.03], "Nb19": [8.22, 8.68, 9.77], "Nb21": [8.64, 1.63, 2.12], "Nb22": [4.82, 11.41, 5.18], "Nb23": [1.23, 11.14, 4.0], "Nb24": [3.19, 1.51, 0.46], "Nb25": [9.53, 6.01, 8.02], "Nb28": [10.91, 9.2, 7.3], "Nb29": [5.55, 3.3, 0.86], "O34": [11.16, 6.08, 12.36], "O36": [5.33, 10.2, 3.35], "O38": [9.99, 12.03, 1.58], "O45": [2.85, 2.59, 10.34], "O49": [9.5, 10.56, 6.96], "O51": [5.7, 1.9, 3.49], "O53": [3.09, 11.03, 4.55], "O54": [4.06, 10.97, 12.41], "O56": [1.87, 9.13, 3.26], "O58": [9.5, 3.28, 2.73], "O59": [10.08, 8.27, 5.35], "O61": [4.43, 11.46, 7.28], "O63": [0.66, 1.89, 4.31], "O65": [8.5, 2.07, 10.22], "O69": [8.01, 10.59, 1.86], "O70": [0.64, 9.81, 5.53], "O75": [9.37, 8.11, 8.37], "O77": [-0.17, -0.66, 2.45], "O78": [0.69, 7.31, 1.72], "O80": [6.63, 0.36, 5.6], "O83": [5.67, 2.42, 8.68], "O86": [6.25, 7.41, 2.4], "O88": [3.7, 3.15, 1.32], "O92": [5.63, 4.37, 2.71], "O93": [1.79, 1.18, 1.79], "O94": [11.4, 7.34, 7.47], "O96": [8.65, 1.0, 3.86], "O97": [8.85, 6.28, 6.33], "O98": [5.12, 1.63, 0.13], "O99": [5.46, 4.05, 6.52], "O101": [11.09, 4.96, 7.27], "O104": [1.02, 7.07, 4.62], "O105": [7.26, 2.65, 1.42], "Ni106": [3.61, 9.29, 2.81]}}, {"charge": "+2", "unpaired_electrons": 2, "carriers": "on or beside the defect", "lowest_of_the_charges_tried_at_fermi_levels": "above 1.32 eV and below 3.83 eV", "formation_energy_in_r2scan_ev": -4.6, "correction_included_in_hse06_ev": 0.56, "bonds_of_the_added_Ni": "O at 1.90, O at 1.99, O at 2.03, O at 2.14, O at 2.17, O at 2.30 Å", "atoms_with_most_spin": [{"atom": "Ni106", "spin": 1.75}], "unpaired_electrons_tried_in_either_method": [0, 2], "starts": {"HSE06": 3, "r²SCAN": 23}, "largest_force_ev_per_angstrom": 0.035, "relaxed_positions_of_atoms_that_moved_over_0.15_angstrom": {"Nb1": [6.66, 9.34, 2.44], "Nb8": [2.81, 7.39, 12.13], "Nb11": [9.22, 4.14, 4.29], "Nb12": [0.14, 3.23, 5.46], "Nb14": [11.64, 8.25, 3.99], "Nb17": [7.54, 2.98, 9.04], "Nb19": [8.22, 8.67, 9.77], "Nb21": [8.61, 1.61, 2.12], "Nb22": [4.74, 11.4, 5.17], "Nb23": [1.12, 11.08, 3.86], "Nb24": [3.15, 1.52, 0.45], "Nb25": [9.56, 6.0, 8.01], "Nb28": [10.92, 9.19, 7.28], "Nb29": [5.53, 3.3, 0.87], "O32": [9.17, 7.98, 11.57], "O34": [11.16, 6.07, 12.38], "O35": [8.38, 5.79, 3.8], "O36": [5.39, 10.21, 3.38], "O38": [9.97, 12.04, 1.58], "O45": [2.86, 2.61, 10.32], "O49": [9.5, 10.55, 6.96], "O51": [5.68, 1.91, 3.51], "O53": [3.12, 11.0, 4.4], "O54": [4.03, 11.0, 12.39], "O56": [1.74, 9.2, 3.17], "O58": [9.49, 3.26, 2.74], "O59": [10.12, 8.27, 5.38], "O60": [9.93, 7.69, 2.98], "O61": [4.38, 11.44, 7.28], "O63": [0.71, 1.86, 4.32], "O65": [8.48, 2.07, 10.23], "O67": [10.92, 4.61, 4.68], "O69": [8.02, 10.58, 1.86], "O70": [0.69, 9.81, 5.59], "O71": [10.45, 5.94, 9.77], "O75": [9.37, 8.08, 8.4], "O77": [-0.4, -0.54, 2.64], "O78": [0.7, 7.28, 1.71], "O80": [6.61, 0.36, 5.64], "O83": [5.66, 2.4, 8.67], "O86": [6.25, 7.4, 2.41], "O88": [3.67, 3.16, 1.33], "O92": [5.62, 4.37, 2.71], "O93": [1.67, 1.22, 1.71], "O94": [11.41, 7.34, 7.49], "O96": [8.58, 1.01, 3.87], "O97": [8.84, 6.28, 6.35], "O98": [5.1, 1.63, 0.14], "O99": [5.45, 4.02, 6.52], "O101": [11.09, 4.96, 7.28], "O104": [0.98, 7.03, 4.61], "O105": [7.24, 2.64, 1.43], "Ni106": [3.62, 9.33, 2.91]}}, {"charge": "+1", "unpaired_electrons": 1, "carriers": "on or beside the defect", "lowest_of_the_charges_tried_at_fermi_levels": "above 3.83 eV and below 3.86 eV", "formation_energy_in_r2scan_ev": -1.66, "correction_included_in_hse06_ev": 0.24, "bonds_of_the_added_Ni": "O at 1.93, O at 1.96, O at 2.02 Å", "atoms_with_most_spin": [{"atom": "Ni106", "spin": 1.01}], "other_minima": [{"uncorrected_energy_over_this_in_hse06_ev": -0.03, "unpaired_electrons": 3, "carriers": "some trapped elsewhere in the film"}, {"uncorrected_energy_over_this_in_hse06_ev": 0.07, "unpaired_electrons": 1}], "unpaired_electrons_tried_in_either_method": [1, 3], "starts": {"HSE06": 7, "r²SCAN": 22}, "largest_force_ev_per_angstrom": 0.033, "relaxed_positions_of_atoms_that_moved_over_0.15_angstrom": {"Nb11": [9.16, 4.13, 4.31], "O56": [1.07, 9.42, 3.12], "O58": [9.57, 3.28, 2.78], "O72": [6.64, 7.34, 5.57], "O75": [9.52, 8.07, 8.3], "O97": [8.81, 6.33, 6.35], "Ni106": [2.85, 8.73, 2.84]}}, {"charge": "0", "unpaired_electrons": 2, "carriers": "some trapped elsewhere in the film", "lowest_of_the_charges_tried_at_fermi_levels": "above 3.86 eV", "formation_energy_in_r2scan_ev": 1.66, "bonds_of_the_added_Ni": "O at 1.93, O at 1.97, O at 2.01 Å", "atoms_with_most_spin": [{"atom": "Ni106", "spin": 1.01}, {"atom": "Nb3", "spin": 0.48, "from_the_added_atom_angstrom": 6.4, "bonds": "O at 1.93, O at 1.93, O at 2.00, O at 2.00, O at 2.04, O at 2.10 Å"}, {"atom": "Nb7", "spin": 0.12, "from_the_added_atom_angstrom": 4.8, "bonds": "O at 1.85, O at 1.92, O at 1.97, O at 2.02, O at 2.03, O at 2.19 Å"}], "other_minima": [{"uncorrected_energy_over_this_in_hse06_ev": 0.1, "unpaired_electrons": 2}, {"uncorrected_energy_over_this_in_hse06_ev": 0.71, "unpaired_electrons": 0, "carriers": "on or beside the defect"}, {"uncorrected_energy_over_this_in_hse06_ev": 0.76, "unpaired_electrons": 0, "carriers": "on or beside the defect"}], "unpaired_electrons_tried_in_either_method": [0, 2], "starts": {"HSE06": 4, "r²SCAN": 23}, "largest_force_ev_per_angstrom": 0.023, "relaxed_positions_of_atoms_that_moved_over_0.15_angstrom": {"Nb11": [9.17, 4.14, 4.29], "Nb21": [8.84, 1.55, 2.18], "O46": [1.83, 0.6, 9.2], "O56": [1.07, 9.41, 3.12], "O58": [9.58, 3.26, 2.78], "O62": [8.45, 4.33, 8.3], "O72": [6.63, 7.32, 5.58], "O75": [9.52, 8.08, 8.32], "O97": [8.83, 6.36, 6.34], "Ni106": [2.85, 8.73, 2.83]}}], "notes_on_the_results": {"warnings": ["A later check found that this learned potential's quench tends to leave Nb₂O₅ too open. We haven't tested how that affects the defects."]}}